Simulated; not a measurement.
{"series": "The ions of TiCpₙCl2, in the gas", "what_changes": "the number of Cp ligands, n", "about": "These values are gathered from the members' own records, and the series may have further members that aren't given here. A pair of members is compared in the methods that have both. The methods disagree on it if two put it in opposite orders, each by more than any stated margin, and it's otherwise too close to tell if one is within that margin. Signs are counted likewise. A percentage is null where the mean size is within the margin. Agreement between methods doesn't show that they're right.", "quantities": [{"quantity": "the vertical ionisation energy, in eV", "methods_and_checks": ["Single points in PySCF, in a triple-zeta basis with diffuse functions (quadruple zeta for CCSD(T)), on ωB97X-D3(BJ) structures, with a shared spin–orbit shift and, unless the value is vertical, zero-point energy. A member may never have been made. The check that follows covers only the members that are marked as within it. On 24 measured vertical ionisation energies of transition metals' compounds (d⁰ and d¹⁰ halides and oxides, metallocenes and two carbonyls), ωB97M-V is off by a mean of 0.22 eV (2.3%), which passes the limit of 5% that was set beforehand, as do its trends."], "members": [{"member": "TiCpCl2", "ωB97M-V": 8.01, "PBE0-D3(BJ)": 7.85, "r²SCAN-D4": 7.6, "B2GP-PLYP-D3(BJ)": 7.56, "CCSD(T)": 7.73}, {"member": "TiCp2Cl2", "ωB97M-V": 8.5, "PBE0-D3(BJ)": 8.18, "r²SCAN-D4": 8.0, "B2GP-PLYP-D3(BJ)": 8.37}], "agreement": {"margin": 0.05, "all methods": {"on_each_member's_sign": {"agree": 2, "disagree": 0}, "on_each_pair's_order": {"agree": 1, "disagree": 0}}, "PBE0-D3(BJ) against ωB97M-V": {"on_each_member's_sign": {"agree": 2, "disagree": 0}, "on_each_pair's_order": {"agree": 1, "disagree": 0}, "mean_difference": -0.24, "mean_absolute_difference_as_percent_of_the_mean_size": 2.9, "mean_absolute_difference_in_changes_between_members_as_percent_of_their_mean_size": 32.7}, "r²SCAN-D4 against ωB97M-V": {"on_each_member's_sign": {"agree": 2, "disagree": 0}, "on_each_pair's_order": {"agree": 1, "disagree": 0}, "mean_difference": -0.455, "mean_absolute_difference_as_percent_of_the_mean_size": 5.5, "mean_absolute_difference_in_changes_between_members_as_percent_of_their_mean_size": 18.4}, "B2GP-PLYP-D3(BJ) against ωB97M-V": {"on_each_member's_sign": {"agree": 2, "disagree": 0}, "on_each_pair's_order": {"agree": 1, "disagree": 0}, "mean_difference": -0.29, "mean_absolute_difference_as_percent_of_the_mean_size": 3.5, "mean_absolute_difference_in_changes_between_members_as_percent_of_their_mean_size": 65.3}}}, {"quantity": "the adiabatic ionisation energy, in eV", "methods_and_checks": ["Single points in PySCF, in a triple-zeta basis with diffuse functions (quadruple zeta for CCSD(T)), on ωB97X-D3(BJ) structures, with a shared spin–orbit shift and, unless the value is vertical, zero-point energy. A member may never have been made. Each ion has the lowest form that any start reached. Other isomers weren't searched for, and may lie lower. The check that follows covers only the members that are marked as within it. On 23 measured adiabatic ionisation energies of transition metals' compounds (small oxides, carbonyls, Cp compounds and three monofluorides), ωB97M-V is off by a mean of 0.22 eV (2.9%), which passes the limit of 5% that was set beforehand, as do its trends."], "members": [{"member": "TiCpCl2", "ωB97M-V": 7.9, "PBE0-D3(BJ)": 7.73, "r²SCAN-D4": 7.53, "B2GP-PLYP-D3(BJ)": 7.49, "CCSD(T)": 7.63}, {"member": "TiCp2Cl2", "ωB97M-V": 8.24, "PBE0-D3(BJ)": 7.97, "r²SCAN-D4": 7.82, "B2GP-PLYP-D3(BJ)": 8.18}], "agreement": {"margin": 0.05, "all methods": {"on_each_member's_sign": {"agree": 2, "disagree": 0}, "on_each_pair's_order": {"agree": 1, "disagree": 0}}, "PBE0-D3(BJ) against ωB97M-V": {"on_each_member's_sign": {"agree": 2, "disagree": 0}, "on_each_pair's_order": {"agree": 1, "disagree": 0}, "mean_difference": -0.22, "mean_absolute_difference_as_percent_of_the_mean_size": 2.7, "mean_absolute_difference_in_changes_between_members_as_percent_of_their_mean_size": 29.4}, "r²SCAN-D4 against ωB97M-V": {"on_each_member's_sign": {"agree": 2, "disagree": 0}, "on_each_pair's_order": {"agree": 1, "disagree": 0}, "mean_difference": -0.395, "mean_absolute_difference_as_percent_of_the_mean_size": 4.9, "mean_absolute_difference_in_changes_between_members_as_percent_of_their_mean_size": 14.7}, "B2GP-PLYP-D3(BJ) against ωB97M-V": {"on_each_member's_sign": {"agree": 2, "disagree": 0}, "on_each_pair's_order": {"agree": 1, "disagree": 0}, "mean_difference": -0.235, "mean_absolute_difference_as_percent_of_the_mean_size": 2.9, "mean_absolute_difference_in_changes_between_members_as_percent_of_their_mean_size": 102.9}}}, {"quantity": "the adiabatic electron affinity, in eV", "methods_and_checks": ["Single points in PySCF, in a triple-zeta basis with diffuse functions (quadruple zeta for CCSD(T)), on ωB97X-D3(BJ) structures, with a shared spin–orbit shift and, unless the value is vertical, zero-point energy. A member may never have been made. Each ion has the lowest form that any start reached. Other isomers weren't searched for, and may lie lower. The check that follows covers only the members that are marked as within it. On 36 measured adiabatic electron affinities of transition metals' compounds (mostly oxides and carbonyls, with only two halides), ωB97M-V is off by a mean of 0.20 eV (9.8%), which passes the limit of 12% that was set beforehand, as do its trends."], "members": [{"member": "TiCpCl2", "ωB97M-V": 1.56, "PBE0-D3(BJ)": 1.44, "r²SCAN-D4": 1.36, "B2GP-PLYP-D3(BJ)": 1.33, "CCSD(T)": 1.33}, {"member": "TiCp2Cl2", "ωB97M-V": 2.09, "PBE0-D3(BJ)": 1.85, "r²SCAN-D4": 1.68, "B2GP-PLYP-D3(BJ)": 1.44}], "agreement": {"margin": 0.05, "all methods": {"on_each_member's_sign": {"agree": 2, "disagree": 0}, "on_each_pair's_order": {"agree": 1, "disagree": 0}}, "PBE0-D3(BJ) against ωB97M-V": {"on_each_member's_sign": {"agree": 2, "disagree": 0}, "on_each_pair's_order": {"agree": 1, "disagree": 0}, "mean_difference": -0.18, "mean_absolute_difference_as_percent_of_the_mean_size": 9.9, "mean_absolute_difference_in_changes_between_members_as_percent_of_their_mean_size": 22.6}, "r²SCAN-D4 against ωB97M-V": {"on_each_member's_sign": {"agree": 2, "disagree": 0}, "on_each_pair's_order": {"agree": 1, "disagree": 0}, "mean_difference": -0.305, "mean_absolute_difference_as_percent_of_the_mean_size": 16.7, "mean_absolute_difference_in_changes_between_members_as_percent_of_their_mean_size": 39.6}, "B2GP-PLYP-D3(BJ) against ωB97M-V": {"on_each_member's_sign": {"agree": 2, "disagree": 0}, "on_each_pair's_order": {"agree": 1, "disagree": 0}, "mean_difference": -0.44, "mean_absolute_difference_as_percent_of_the_mean_size": 24.1, "mean_absolute_difference_in_changes_between_members_as_percent_of_their_mean_size": 79.2}}}, {"quantity": "the peak of the total cross section for ionisation by electrons, in Å²", "methods_and_checks": ["The binary-encounter-Bethe (BEB) model, on PySCF's Hartree–Fock orbitals with its threshold moved to DFT's ionisation energy, or on G₀W₀'s levels from ωB97X-D3(BJ). Both have core potentials beyond Ne. On 1 measured peak cross section of a transition metal's compound, BEB on Hartree–Fock's levels is off by 0.30 Å² (2.0%), but that is too few to judge."], "members": [{"member": "TiCpCl2", "BEB on Hartree–Fock's levels": 19.5, "BEB on G₀W₀'s levels": 22.1}, {"member": "TiCp2Cl2", "BEB on Hartree–Fock's levels": 30.3, "BEB on G₀W₀'s levels": 35.1}], "agreement": {"BEB on G₀W₀'s levels against BEB on Hartree–Fock's levels": {"on_each_member's_sign": {"agree": 2, "disagree": 0}, "on_each_pair's_order": {"agree": 1, "disagree": 0}, "mean_difference": 3.7, "mean_absolute_difference_as_percent_of_the_mean_size": 14.9, "mean_absolute_difference_in_changes_between_members_as_percent_of_their_mean_size": 20.4}}}, {"quantity": "the mean static electronic polarisability, in Å³", "methods_and_checks": ["ωB97M-V without its VV10 term, in PySCF, with all electrons in x2c-TZVPPall and diffuse functions. The polarisability is the electronic part alone, from the dipole in small static fields. The check that follows covers only the members that are marked as within it. On 16 measured polarisabilities (of hydrides, halides, three metallocenes and OsO4), ωB97M-V is off by a mean of 0.31 Å³ (3.6%), which passes the limit of 6% that was set beforehand, as do its trends."], "members": [{"member": "TiCpCl2", "ωB97M-V": 16.6}, {"member": "TiCp2Cl2", "ωB97M-V": 24.6}]}]}